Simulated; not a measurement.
{"formula": "SrHgAs2O7", "space_group": "P-1", "property": "band gap", "method": {"name": "HSE06, without phonons or spin–orbit coupling, but for the values that name the coupling", "program": "dft", "known_error": "In our tests on 150 semiconductors to which it gave 1 to 4 eV, HSE06 missed the measured gap by 0.3 eV on average, and was up to about 1 eV too narrow in ionic ones."}, "notes": ["HSE06's band edges were sought on its k-mesh, at points where the ground state's bands lie at or near their edges, and where its own levels pointed to a narrower gap. So a place that symmetry doesn't fix is usually taken from those bands, and is only rough.", "The change that spin–orbit coupling makes to the gap is from HSE06 made self-consistent with it.", "In our tests on 16 gaps under 4 eV, HSE06 with the coupling was 0.2 eV narrower than measured on average, and it can be 1 eV narrower in an ionic crystal.", "Coordinates of k are in the reciprocal axes of the conventional cell."], "values": {"band_gap_eV": 3.2, "gap_type": "indirect", "valence_top_at": "near k = (0, 0.33, 0.33)", "conduction_bottom_at": "Γ", "least_direct_gap_eV": 3.26, "least_direct_gap_at": "Γ", "band_gap_with_spin_orbit_eV": 3.15, "least_direct_gap_with_spin_orbit_eV": 3.21}, "structure": {"cell": {"a": 5.822, "b": 7.292, "c": 7.545, "alpha": 101.49, "beta": 89.76, "gamma": 98.96}, "sites": [["Sr", "2i", 0.1826, 0.2719, 0.4383], ["Hg", "2i", 0.189, 0.1736, 0.9066], ["As", "2i", 0.2912, 0.6678, 0.8792], ["As", "2i", 0.3152, 0.7755, 0.3174], ["O", "2i", 0.0859, 0.8065, 0.8655], ["O", "2i", 0.1089, 0.9141, 0.3235], ["O", "2i", 0.2192, 0.4488, 0.7621], ["O", "2i", 0.2583, 0.6308, 0.4622], ["O", "2i", 0.2896, 0.6237, 0.1011], ["O", "2i", 0.4107, 0.1085, 0.6588], ["O", "2i", 0.4399, 0.2239, 0.153]], "relaxed_in": "r²SCAN", "starting_structure": "a calculated one from the Materials Project"}, "ground_state": {"method": "r²SCAN", "program": "dft", "energy_above_hull_meV_per_atom": 0, "band_gap_eV": 2.11, "band_gap_with_spin_orbit_eV": 2.06, "magnetic_order": "none"}, "run_times": {"this_property": ["HSE06 single point with band energies, 2 runs (22 atoms): 22 s (12 k-points, bands at 2 k-points) and 43 s (36 k-points, bands at 8 k-points) on 16 vCPUs (AMD EPYC).", "HSE06+SOC single point with band energies (22 atoms, 12 k-points, bands at 2 k-points): 1.7 min on 32 vCPUs (AMD EPYC).", "Together these used 71 vCPU-minutes."]}}